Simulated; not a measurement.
{"fragment": "Ti(NH3)CpCl2", "formula": "TiC5H8NCl2", "abbreviations": {"Cp": "cyclopentadienyl, C5H5"}, "face": "TiN(100)", "about": "Part of a network of reactions for the thermal atomic layer deposition of TiN on itself. The slab was cut from the crystal at rev-vdW-DF2's lattice (a = 4.230 Å), and is 6.4 Å thick, with its lowest 50% of atoms held and N and Ti outermost. In rev-vdW-DF2 it had the lowest surface energy of 6 endings with the film's own formula, of 6 low-index faces that aren't polar, each in its smallest cell. In rev-vdW-DF2's tests of this slab with Cl, CO and an adatom, a finer k-mesh than the energies' moved an energy of adsorption by up to 0.03 eV (1.4%), a wider cell (where the site was the same) by 0.010 eV (0.5%), and more held layers by 0.12 eV (6.2%), where the percentages are of those energies' mean size. Its low work function can bring the program's warning of density in the vacuum, but 7.5 Å more vacuum moved the energies of NH₃, NH₂ and Br by under 0.001 eV (0.1% of their binding). Vibrations are taken on a rigid slab, so by the reduced mass the stretch of a bond to one of its N, other than H's, can be a quarter or more too low.", "method": "Plane-wave PAW DFT. rev-vdW-DF2 made the structures and vibrations, from starts that learned potentials proposed, and r²SCAN+rVV10, optB88-vdW and RPBE are single points on those structures. optB88-vdW is close kin to rev-vdW-DF2, so their agreement shows little, and RPBE has no dispersion, so it binds large fragments too weakly. A star marks what is adsorbed. Each fragment is alone in its cell on a clean face, where a film that grows is crowded and rough. Energies are electronic, with no zero-point energy unless they say so. The slab is Ti48N48, with its lowest 48 atoms held, in a cell of 1.07 nm² by 25 Å, with a dipole correction. Its k-mesh is 2×2 shifted for structures and 3×3 for energies, which are extrapolated from a Gaussian smearing of 0.2 eV. Each energy had a search for lower electronic states. rev-vdW-DF2's also tested for a magnet, and the other methods have spin only where it found one. Free molecules and solids were relaxed in rev-vdW-DF2 too, in cells and meshes of their own, and each method has one cutoff for them and the slab. Atoms count as bonded within 1.22 times the sum of their covalent radii plus 0.1 Å, and hollows of different stacking aren't told apart. Wavenumbers are with the slab held still, so by the reduced mass the stretch of a bond to one of its atoms is too low, by up to about half where that atom is much the lighter.", "search": "The learned potential PET-MAD relaxed 112 starts, which were made by docking it at random sites. It then tried 96 changes to the lowest. Another learned potential relaxed 144 more starts. DFT relaxed 5 of the proposed structures.", "known_errors": ["Against 9 binding energies of H, O and small molecules on Ru, Rh and Ir, derived from measurements, the mean absolute error was 0.33 eV (29% of the mean size) in rev-vdW-DF2, 0.49 (43%) in r²SCAN+rVV10, 0.33 (29%) in optB88-vdW and 0.29 (25%) in RPBE. In rev-vdW-DF2, all of them were too strong. RPBE's error is mostly that of NH₃ and two alkanes, which it binds too weakly or not at all. In rev-vdW-DF2, 7 differences between them of over 0.2 eV (0.61 on average) were 25% off, and 100% had the right sign. So rev-vdW-DF2 missed our pass mark (0.2 eV and 25%, with differences under 50% off and 85% right in sign). Trends between faces are barely tested. No measured case had a halogen, a precursor or a large ligand, or was on Mo or a compound.", "In all 26 whole reactions that were checked against tabulated enthalpies (of metal halides, carbonyls and RuO₄), all four methods put the way from the gaseous precursor to the film too far uphill, by a mean 1.6 to 1.9 eV a molecule (47% to 57% of the mean size). Their spread doesn't show this error, and how it's shared among the steps is unknown.", "A random 75 early fragments were searched again, about three times as hard and from another seed. In rev-vdW-DF2 that found a state over 0.1 eV lower (3% of a mean formation energy) in 6 of them, by at most 0.8 eV. The larger ones among them had had about 50 to 65 starts on PET-MAD, where later ones have 112."], "first_starts_that_became_something_else_on_PET-MAD": {"TiCpCl2* + NH3*": 24, "Ti(cyclo[CHCHCHCHCHCl])(NH3)Cl*": 1}, "formation_energy_eV": {"reaction": "Ti(solid) + 5 CH4(g) + 2 HCl(g) + NH3(g) → Ti(NH3)CpCl2* + 8.5 H2(g)", "rev-vdW-DF2": 0.02, "r²SCAN+rVV10": 0.16, "optB88-vdW": -0.35, "RPBE": 3.01, "range": "3.36 eV, 380% of their mean size (0.51 eV without RPBE)", "signs": "differ"}, "in_rev-vdW-DF2": {"bonded": "Ti to 1 N and 4 Ti; Cl to 1 Ti (×2)", "bonds_to_the_slab_Å": {"Ti1–N(s)": [2.15], "Ti1–Ti(s)": [2.99, 3.16, 3.17, 3.4], "Cl12–Ti(s)": [2.5], "Cl13–Ti(s)": [2.49]}, "own_bonds_Å": {"Ti1–C2": 2.44, "Ti1–C4": 2.44, "C2–C4": 1.41, "Ti1–C6": 2.41, "C4–C6": 1.42, "Ti1–C8": 2.39, "C6–C8": 1.42, "Ti1–C10": 2.41, "C2–C10": 1.42, "C8–C10": 1.42, "Ti1–Cl12": 2.52, "Ti1–Cl13": 2.52, "Ti1–N14": 2.32}, "bader_charge_e": -0.28, "bader_charges_e": {"Ti1": 1.58, "C2": -0.13, "C4": -0.13, "C6": -0.12, "C8": -0.26, "C10": -0.12, "Cl12": -0.69, "Cl13": -0.69, "N14": -1.08}, "work_function_eV": {"clean": 3.17, "with_it": 3.05}, "d_band_centre_of_the_bonded_atoms_when_clean_eV": 0.79, "largest_move_of_a_slab_atom_Å": 0.16, "wavenumbers_cm-1": "56 65 67 83 85 106 159 161 178 189 190 206 229 240 255 266 295 302 330 502 586 591 593 787 801 814 829 839 885 909 999 1013 1050 1054 1128 1158 1244 1359 1371 1416 1432 1569 1603 3038 3126 3140 3157 3159 3300 3410 3417", "poses_and_their_eV_above_it_on_the_structures_mesh": [["Ti to 1 N and 4 Ti; Cl to 1 Ti (×2)", 0.0], ["Ti to 1 N and 4 Ti; Cl to 1 Ti (×2)", 0.19]], "structure_Å": "Ti1 0.00 0.00 2.26; C2 -0.85 -0.88 4.38; H3 -0.16 -1.40 5.04; C4 -1.12 0.51 4.37; H5 -0.68 1.25 5.03; C6 -2.02 0.77 3.31; H7 -2.41 1.75 3.02; C8 -2.31 -0.45 2.66; H9 -3.11 -0.61 1.93; C10 -1.58 -1.48 3.32; H11 -1.57 -2.52 3.04; Cl12 0.17 2.51 2.43; Cl13 1.09 -2.27 2.43; N14 2.18 0.41 2.94; H15 2.86 -0.31 2.66; H16 2.54 1.34 2.69; H17 2.13 0.39 3.96; Ti(s) -1.86 -0.38 -0.05; Ti(s) 0.68 -2.08 -0.02; Ti(s) -0.16 2.17 -0.02; Ti(s) 2.36 0.47 -0.14; N(s) 0.26 0.05 0.13"}, "doubts": ["Some of these results are doubtful; see the notes after them."], "notes_on_the_results": {"doubts": ["In DFT 1 of its 5 starts didn't stay whole, and the lowest of those became TiCpCl2* + NH3*, so this minimum may be a high and short-lived one, whose energy is no guide to how strongly the face binds it."]}, "run_times": ["a search for a fragment's poses with the learned potential PET-MAD (113 atoms): 664 s on 16 vCPUs (AMD EPYC).", "relaxations with a learned potential, and not DFT (113 atoms): 25 s on one shared H100.", "rev-vdW-DF2 relaxation of a slab, 6 runs (96 to 113 atoms): 72 to 1,685 s each on 16 vCPUs (AMD EPYC, Intel Xeon).", "rev-vdW-DF2 single point on a slab, with a search for lower electronic states, 3 runs (96 to 113 atoms): 53 to 370 s each on 16 vCPUs (AMD EPYC, Intel Xeon).", "r²SCAN+rVV10 single point on a slab, with a search for lower electronic states, 2 runs (96 to 113 atoms): 141 to 152 s each on 16 vCPUs (AMD EPYC).", "optB88-vdW single point on a slab, with a search for lower electronic states, 2 runs (96 to 113 atoms): 53 to 162 s each on 16 vCPUs (AMD EPYC, Intel Xeon).", "RPBE single point on a slab, with a search for lower electronic states, 2 runs (96 to 113 atoms): 46 to 125 s each on 16 vCPUs (AMD EPYC, Intel Xeon).", "rev-vdW-DF2 force constants of an adsorbate by finite differences in the DFT code, 3 runs (113 atoms): 707 to 1,496 s each on 16 vCPUs (Intel Xeon)."]}